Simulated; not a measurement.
{"formula": "Ho3Ag4Sn4", "space_group": "Immm", "property": "shifts of the vibrations at Γ with pressure", "method": {"name": "harmonic modes at Γ, from force constants by perturbation theory in r²SCAN, in cells with 2% less and more volume, with the shape and atoms relaxed", "program": "Our DFT code, with our own scripts for the modes and their slopes", "known_error": "In our only test on a metal, Sb, the slope was nearly twice the measured one, while in 14 insulators without moments, half of 62 measured slopes, all under 10 cm⁻¹ per GPa, were met within 0.4."}, "notes": ["A Grüneisen parameter is −d ln ν/d ln V, and a slope is that times the frequency over the bulk modulus, both at zero pressure and 0 K.", "A line whose frequency is imaginary or zero is given no shift.", "Under 50 cm⁻¹ neither a Grüneisen parameter nor a slope counts as a value, since a small error in the forces can change them much.", "In our tests, two codes' Grüneisen parameters differed by up to 0.15 for lines above 170 cm⁻¹, and mostly by up to 0.4 for those from 90 to 150, and none under 90 was compared. For a line near 90 cm⁻¹ that pressure softens fast, they were −5.9 and −4.4.", "In our tests on 20 non-magnetic metals in r²SCAN, 1.5 times the k-points along each axis changed the highest line's Grüneisen parameter by 3% or less in 18, and by 10 and 14% in the other two.", "A negative frequency is an imaginary one.", "The k-points can move a metal's low modes far: in our tests a denser mesh raised one by half in one metal, and made a large imaginary one real in another.", "Wavevectors q are in the reciprocal axes of the conventional cell.", "Our tests of these vibrations against measurement had no crystal with a partly filled 4f shell in the core.", "The values leave out spin–orbit coupling.", "The remaining notes are on the crystal's structure and ground state.", "Ho is calculated as trivalent, with its 4f electrons held in the core, so their moment and levels are left out. Its PAW file is pslibrary's, regenerated with an added f projector that was set by agreement with VASP.", "r²SCAN puts grey tin, the reference for Sn, about 0.1 eV per atom too far below white tin, the metal (against the real difference in Mehl et al., arXiv:2010.07168). So a metal's formation energy can be about 0.1 eV too high for each Sn atom, as our fit to measured intermetallics also finds, with a wide scatter. That changes its energy above the hull only where elemental Sn is a competing phase.", "The ground state's values with spin–orbit coupling are our DFT code's without it, plus the changes that VASP finds in r²SCAN, since our DFT code can't add it with our PAW files that hold 4f electrons in the core."], "caution": "Some of these results are doubtful; see the notes after them.", "values": {"highest_mode_slope_cm-1_per_GPa": 4.5, "highest_mode_gruneisen_parameter": 1.99, "least_gruneisen_parameter_of_modes_from_50_cm-1": 1.7, "modes": [{"frequency_cm-1": -18, "symmetry": "B3g", "allowed_in": "Raman", "gruneisen_parameter": null, "slope_cm-1_per_GPa": null, "kinetic_energy_and_motion": "Ag 54%, Sn 37%"}, {"frequency_cm-1": 36, "symmetry": "B2g", "allowed_in": "Raman", "gruneisen_parameter": null, "slope_cm-1_per_GPa": null, "kinetic_energy_and_motion": "Ag 69%, Sn 30%"}, {"frequency_cm-1": 48, "symmetry": "B2u", "allowed_in": "infrared", "gruneisen_parameter": null, "slope_cm-1_per_GPa": null, "kinetic_energy_and_motion": "Ag 41%, Sn 39%, Ho 19%"}, {"frequency_cm-1": 49, "symmetry": "B3u", "allowed_in": "infrared", "gruneisen_parameter": null, "slope_cm-1_per_GPa": null, "kinetic_energy_and_motion": "Sn 40%, Ag 30%, Ho 30%"}, {"frequency_cm-1": 70, "symmetry": "B3g", "allowed_in": "Raman", "gruneisen_parameter": 2.5, "slope_cm-1_per_GPa": 2.1, "kinetic_energy_and_motion": "Ho 83%"}, {"frequency_cm-1": 72, "symmetry": "Ag", "allowed_in": "Raman", "gruneisen_parameter": 1.8, "slope_cm-1_per_GPa": 1.6, "kinetic_energy_and_motion": "Sn 49%, Ag 49%"}, {"frequency_cm-1": 75, "symmetry": "B1u", "allowed_in": "infrared", "gruneisen_parameter": 2.3, "slope_cm-1_per_GPa": 2.1, "kinetic_energy_and_motion": "Ho 79%"}, {"frequency_cm-1": 81, "symmetry": "B2u", "allowed_in": "infrared", "gruneisen_parameter": 2.1, "slope_cm-1_per_GPa": 2.0, "kinetic_energy_and_motion": "Ho 82%, Sn 15%"}, {"frequency_cm-1": 89, "symmetry": "B1g", "allowed_in": "Raman", "gruneisen_parameter": 1.9, "slope_cm-1_per_GPa": 2.0, "kinetic_energy_and_motion": "Sn 91%"}, {"frequency_cm-1": 90, "symmetry": "Ag", "allowed_in": "Raman", "gruneisen_parameter": 2.1, "slope_cm-1_per_GPa": 2.2, "kinetic_energy_and_motion": "Ho 78%, Ag 15%"}, {"frequency_cm-1": 93, "symmetry": "B2g", "allowed_in": "Raman", "gruneisen_parameter": 2.4, "slope_cm-1_per_GPa": 2.7, "kinetic_energy_and_motion": "Ho 98%"}, {"frequency_cm-1": 94, "symmetry": "B3u", "allowed_in": "infrared", "gruneisen_parameter": 2.3, "slope_cm-1_per_GPa": 2.6, "kinetic_energy_and_motion": "Ho 89%"}, {"frequency_cm-1": 94, "symmetry": "B1u", "allowed_in": "infrared", "gruneisen_parameter": 2.3, "slope_cm-1_per_GPa": 2.6, "kinetic_energy_and_motion": "Ho 70%, Ag 25%"}, {"frequency_cm-1": 96, "symmetry": "Au", "allowed_in": "neither Raman nor infrared", "gruneisen_parameter": 2.5, "slope_cm-1_per_GPa": 2.9, "kinetic_energy_and_motion": "Ag 100%"}, {"frequency_cm-1": 98, "symmetry": "B3g", "allowed_in": "Raman", "gruneisen_parameter": 2.2, "slope_cm-1_per_GPa": 2.6, "kinetic_energy_and_motion": "Ag 87%"}, {"frequency_cm-1": 102, "symmetry": "B2u", "allowed_in": "infrared", "gruneisen_parameter": 2.3, "slope_cm-1_per_GPa": 2.8, "kinetic_energy_and_motion": "Ho 44%, Ag 41%, Sn 15%"}, {"frequency_cm-1": 102, "symmetry": "B1g", "allowed_in": "Raman", "gruneisen_parameter": 2.5, "slope_cm-1_per_GPa": 3.0, "kinetic_energy_and_motion": "Ag 91%"}, {"frequency_cm-1": 122, "symmetry": "B1u", "allowed_in": "infrared", "gruneisen_parameter": 1.9, "slope_cm-1_per_GPa": 2.8, "kinetic_energy_and_motion": "Sn 68%, Ag 21%"}, {"frequency_cm-1": 125, "symmetry": "B3u", "allowed_in": "infrared", "gruneisen_parameter": 2.1, "slope_cm-1_per_GPa": 3.2, "kinetic_energy_and_motion": "Sn 53%, Ho 46%"}, {"frequency_cm-1": 126, "symmetry": "Ag", "allowed_in": "Raman", "gruneisen_parameter": 2.2, "slope_cm-1_per_GPa": 3.3, "kinetic_energy_and_motion": "Ag 68%, Ho 17%"}, {"frequency_cm-1": 131, "symmetry": "B2u", "allowed_in": "infrared", "gruneisen_parameter": 2.1, "slope_cm-1_per_GPa": 3.2, "kinetic_energy_and_motion": "Ag 43%, Sn 39%, Ho 18%"}, {"frequency_cm-1": 135, "symmetry": "B1u", "allowed_in": "infrared", "gruneisen_parameter": 2.3, "slope_cm-1_per_GPa": 3.7, "kinetic_energy_and_motion": "Ag 74%, Sn 21%"}, {"frequency_cm-1": 149, "symmetry": "B3g", "allowed_in": "Raman", "gruneisen_parameter": 1.9, "slope_cm-1_per_GPa": 3.3, "kinetic_energy_and_motion": "Sn 91%"}, {"frequency_cm-1": 149, "symmetry": "B2u", "allowed_in": "infrared", "gruneisen_parameter": 2.1, "slope_cm-1_per_GPa": 3.8, "kinetic_energy_and_motion": "Sn 57%, Ag 42%"}, {"frequency_cm-1": 158, "symmetry": "Ag", "allowed_in": "Raman", "gruneisen_parameter": 2.1, "slope_cm-1_per_GPa": 3.9, "kinetic_energy_and_motion": "Ag 61%, Sn 37%"}, {"frequency_cm-1": 171, "symmetry": "Ag", "allowed_in": "Raman", "gruneisen_parameter": 1.7, "slope_cm-1_per_GPa": 3.5, "kinetic_energy_and_motion": "Sn 92%"}, {"frequency_cm-1": 179, "symmetry": "B3u", "allowed_in": "infrared", "gruneisen_parameter": 1.99, "slope_cm-1_per_GPa": 4.2, "kinetic_energy_and_motion": "Sn 69%, Ag 31%"}, {"frequency_cm-1": 180, "symmetry": "B1u", "allowed_in": "infrared", "gruneisen_parameter": 2.05, "slope_cm-1_per_GPa": 4.4, "kinetic_energy_and_motion": "Sn 62%, Ag 37%"}, {"frequency_cm-1": 181, "symmetry": "B3g", "allowed_in": "Raman", "gruneisen_parameter": 2.02, "slope_cm-1_per_GPa": 4.4, "kinetic_energy_and_motion": "Sn 62%, Ag 37%"}, {"frequency_cm-1": 188, "symmetry": "B2g", "allowed_in": "Raman", "gruneisen_parameter": 1.99, "slope_cm-1_per_GPa": 4.5, "kinetic_energy_and_motion": "Sn 68%, Ag 31%"}], "bulk_modulus_GPa": 84, "percent_change_of_axes_for_1_percent_of_volume": {"a": 0.3, "b": 0.36, "c": 0.34}}, "structure": {"cell": {"a": 4.536, "b": 7.322, "c": 15.165}, "sites": [["Ho", "2a", 0, 0, 0], ["Ho", "4j", 0.5, 0, 0.3715], ["Ag", "8l", 0, 0.3013, 0.3281], ["Sn", "4h", 0, 0.1958, 0.5], ["Sn", "4i", 0, 0, 0.2142]], "relaxed_in": "r²SCAN", "starting_structure": "a calculated one from the Materials Project"}, "ground_state": {"method": "r²SCAN", "program": "our DFT code", "energy_above_hull_meV_per_atom": 17, "magnetic_order_without_4f_moments": "none"}, "notes_on_the_results": {"notes": ["If it's really a metal, free electrons largely hide the infrared lines.", "The lowest frequency is too near zero to tell whether the crystal would distort, since for such a vibration a real one under 20 cm⁻¹ can't be told from an imaginary one.", "Its harmonic spectrum, by frozen waves, leaves it unsettled whether any mode is imaginary. The lowest came out at 21i cm⁻¹ at q = (1/2, 0, 1/2)."]}, "run_times": {"this_property": ["Our DFT code, r²SCAN relaxation in a fixed cell, 6 runs (11 atoms, 432 k-points): from 8 s (1 step) to 98 s (4 steps) on 16 vCPUs, summing to 5.0 min.", "Our DFT code, r²SCAN DFPT Γ-point phonons with their ground state, 3 runs (11 atoms, 432 k-points): 12 to 30 min each on 16 vCPUs, summing to 65 min.", "Together these used 19 vCPU-hours."]}}